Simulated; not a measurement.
{"formula": "CaCu2O2", "space_group": "I4_1/amd", "property": "large polarons", "method": {"name": "r²SCAN, by Fröhlich's model and Feynman's solution of it, from the band masses, the Born charges and the vibrations at Γ", "program": "dft", "known_error": "In our tests on six simple semiconductors and halides, the electrons' coupling lay within 20% of the value that follows from measurements in five (listed by Devreese, arXiv:cond-mat/0004497) and was half of it in CuCl (whose measured phonon we took from memory), and holes, edges of d or f bands and compounds of Pb, Bi or Po weren't tested."}, "notes": ["Masses are in electron masses, at the polar phonons' energy from each band edge, and α is the Fröhlich coupling. The model leaves out short-range forces, which can trap a carrier whatever its α.", "The remaining notes are on the crystal's structure and ground state.", "r²SCAN binds monovalent Cu in oxides too weakly against divalent Cu and the metal, by about 0.1 eV for each Cu atom in our test against measurement. So it makes Cu₂O unstable against CuO and Cu, though the real one is stable.", "r²SCAN puts Cu's and Ag's filled d levels too high, so such a compound's gap is typically 0.8 to 1.5 eV too narrow, and can close."], "structure": {"origin_choice": 2, "cell": {"a": 5.247, "c": 9.484}, "sites": [["Ca", "4a", 0, 0.75, 0.125], ["Cu", "8d", 0, 0, 0.5], ["O", "8e", 0, 0.25, 0.1141]], "relaxed_in": "r²SCAN", "starting_structure": "a calculated one from the Materials Project"}, "values": {"electron_frohlich_coupling": 1.22, "electron_polaron_binding_meV": 42, "electron_polaron_mass_m_e": 0.33, "hole_frohlich_coupling": 2.68, "hole_polaron_binding_meV": 94, "hole_polaron_mass_m_e": null, "mean_longitudinal_polar_phonon_meV": 34}, "ground_state": {"method": "r²SCAN", "program": "dft", "energy_above_hull_meV_per_atom": 71, "magnetic_order": "none"}, "notes_on_the_results": {"notes": ["ε∞ is 6.05 and ε₀ is 22.1, and 1/ε∞ − 1/ε₀, as a mean over directions, is 0.116. The longitudinal polar modes that screen most lie between 20 and 81 meV. One mean stands for them only roughly.", "Electrons, at Γ: the conductivity mass is 0.26, and α uses ⟨√m⟩² = 0.26. Summed over the polar modes, α is 1.22, and with a mean phonon of 34 meV the length √(ħ/2mω) is 21.0 Å. The polaron is bound by 41.7 meV, and its mass is 0.33.", "Holes, at Γ: the conductivity mass is 1.4, and α uses ⟨√m⟩² = 1.3, over 2 bands. Summed over the polar modes, α is 2.68, and with a mean phonon of 34 meV the length √(ħ/2mω) is 9.4 Å. The polaron is bound by 94.2 meV, and its mass is 2.6. With the band's anisotropy, the coupling adds to the polaron's mass, to first order, as α = 3.06 would in a round band. The bands' mixing, which is left out, would make the polaron heavier. By direction and band, the masses run from about 0.23 to 4.0 or more, so one mass stands for them only roughly. The band is no ellipsoid, and by a rough estimate its warping could change the polaron's mass by over a fifth. So the polaron's mass counts as no value.", "Each band within 0.12 eV of an edge is calculated out to 0.4 Å⁻¹ from it, and interpolated smoothly between the calculated directions. The conductivity mass is from the carriers' mean squared speed in those bands, by Boltzmann's weights. Their kT is set to two fifths of the phonons' energy, so that a parabolic band's current would be carried at that energy.", "For the coupling and the range of masses, a band is taken as a parabola in each direction, which understates α and the polaron's mass where it flattens further out. Where it doesn't reach the phonons' energy, the parabola is fitted where it comes nearest to that, and is rough. In the coupling, a split-off band counts by its Boltzmann factor at 300 K, or is left out if it's over 0.04 eV away and flat in some direction. A polaron's mass is the conductivity mass times the factor that Feynman's whole solution gives for the ellipsoid that best fits its band."]}, "run_times": {"this_property": ["r²SCAN DFPT Γ-point phonons, permittivity and Born charges with their ground state (10 atoms, 5×5×5 k-mesh, further k-points of its own for the field's response): 34 s on 16 vCPUs (AMD EPYC).", "r²SCAN single point with band energies (10 atoms, 75 k-points, bands at 49 k-points): 8 s on 4 vCPUs (AMD EPYC).", "Together these used 9.6 vCPU-minutes."]}}